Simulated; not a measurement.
{"formula": "NbMnRuGe", "space_group": "F-43m", "property": "magnetic ground state among collinear orders", "method": {"name": "r²SCAN", "program": "dft", "known_error": "On metals of V to Ni other than oxides and halides in our tests, it told rightly whether a magnet has a net moment or is an antiferromagnet in 82 of 96, made strong magnets' net moments 14% too large on average, and gave moments to 13 of 22 that have no magnetic order. Its competing phases and elements may have used any of our builds. Put on one zero, their energies agreed within 0.13 meV per atom in nine of ten, but about one magnetic run in fifty ended in another state."}, "values": {"magnetic_order": "none", "kind_of_order_is_decided_in_this_method": true, "net_moment_μB_per_formula_unit": 0.0}, "structure": {"cell": {"a": 6.043}, "sites": [["Nb", "4a", 0, 0, 0], ["Mn", "4c", 0.25, 0.25, 0.25], ["Ru", "4d", 0.75, 0.75, 0.75], ["Ge", "4b", 0.5, 0.5, 0.5]], "relaxed_in": "r²SCAN", "starting_structure": "a calculated one from the Open Quantum Materials Database"}, "ground_state": {"method": "r²SCAN", "program": "dft", "energy_above_hull_meV_per_atom": 156}, "notes_on_the_results": {"notes": ["This is the lowest state found from five collinear starts. With the two compared states relaxed and with the full k-points, the best magnetic state is antiferromagnetic, with moments of up to 3.3 μB, and lies 87 meV per Mn higher."]}}